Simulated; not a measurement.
{"formula": "BaPdS2", "space_group": "Cmcm", "property": "surface energy and band edges", "of": {"face": "(0 1 0)", "termination": "Ba, with 2 S at 0.57 Å beneath it as cut"}, "method": {"name": "r²SCAN+rVV10 on a slab, with HSE06 for the band edges that are marked so", "program": "dft", "known_error": "In our tests on ten faces, ionisation energies were on average 0.4 eV off in HSE06 and 0.8 in r²SCAN, and up to 1.1 and 1.7 too low (MgO), and seven faces' affinities 0.3 and 0.4 eV off on average, and up to 0.9 and 1.2; the surface energy is untested."}, "notes": ["The band edges are the crystal's own, and leave out the face's states in the gap.", "The cut breaks 10.5 Ba–S (3.14 Å) bonds per nm², for the two new faces together.", "The slab is bare and stoichiometric. A learned potential (PET-OMat) chose its cut and starting positions, from which r²SCAN+rVV10 relaxed it, with its middle held. A reconstruction may have been missed."], "caution": "The crystal's structure or ground state is in some doubt; see the notes after the results.", "values": {"surface_energy_J_per_m2": 0.59, "ionisation_energy_eV": 3.48, "electron_affinity_eV": 3.17, "ionisation_energy_hse06_eV": 4.08, "electron_affinity_hse06_eV": 2.88, "gap_at_face_eV": 0.2, "filled_surface_states_above_valence_top_eV": 0.12, "tensile_surface_stress_averaged_over_directions_N_per_m": 0.7, "outer_atoms_move_out_from_slab_middle_A": {"Ba": -0.18}}, "structure": {"cell": {"a": 6.782, "b": 10.663, "c": 5.6}, "sites": [["Ba", "4c", 0, 0.3496, 0.25], ["Pd", "4a", 0, 0, 0], ["S", "8g", 0.2374, 0.0965, 0.25]], "relaxed_in": "r²SCAN+rVV10", "starting_structure": "a calculated one from the Materials Project", "slab": {"atoms": 32, "thickness_A": 21.3, "surface_cell": {"a": 5.6, "b": 6.78, "gamma": 90.0}}}, "ground_state": {"method": "r²SCAN+rVV10", "program": "dft", "energy_above_hull_meV_per_atom": 15, "magnetic_order": "none"}, "notes_on_the_results": {"notes": ["The remaining notes are on the crystal's structure and ground state.", "In r²SCAN+rVV10, a gap as narrow as this crystal's is often half the real one, or less."]}, "run_times": {"this_property": ["The learned potential PET-OMat, first guess at the structure, which DFT may not use (8 atoms): 9 s on 4 vCPUs (Intel Xeon).", "The learned potential PET-OMat, screening and relaxations of candidate slabs, 3 runs (at most 128 atoms): from 43 s (1 face) to 3.1 min (12 faces) on 16 vCPUs (AMD EPYC), summing to 4.9 min.", "r²SCAN+rVV10 relaxation in a fixed cell, 2 runs (24 atoms, 16 k-points, cell with vacuum): 13 s (5 steps) and 13 s (4 steps) on 16 vCPUs (AMD EPYC).", "r²SCAN+rVV10 relaxation in a fixed cell (32 atoms, 8 k-points, cell with vacuum, 7 steps): 89 s on 4 vCPUs (AMD EPYC).", "r²SCAN+rVV10 single point, 5 runs: from 9 s (8 atoms, 165 k-points) to 59 s (24 atoms, 25 k-points, cell with vacuum) on 4 vCPUs, summing to 2.4 min.", "r²SCAN+rVV10 single point (32 atoms, 15 k-points, cell with vacuum): 3 s on one H100 GPU.", "r²SCAN+rVV10 relaxation in a fixed cell, 3 runs (cell with vacuum): from 15 s (32 atoms, 16 k-points, 2 steps) to 1.8 min (48 atoms, 8 k-points, 6 steps) on 16 vCPUs, summing to 2.5 min.", "r²SCAN+rVV10 single point, 4 runs (cell with vacuum): from 8 s (32 atoms, 6 k-points) to 46 s (48 atoms, 15 k-points) on 16 vCPUs, summing to 1.8 min.", "r²SCAN+rVV10 single point, 2 runs (24 atoms, 9 k-points, cell with vacuum): 12 to 21 s each on 4 vCPUs (AMD EPYC).", "r²SCAN+rVV10 single point with band energies, 3 runs (cell with vacuum): from 34 s to 77 s (both of those: 32 atoms, 25 k-points, bands at 22 k-points) on 16 vCPUs, summing to 2.5 min.", "r²SCAN+rVV10 single point with band energies (8 atoms, 105 k-points, bands at 1 k-point): 8 s on 4 vCPUs (Intel Xeon).", "HSE06 single point with band energies (8 atoms, 105 k-points, bands at 1 k-point): 17 s on 16 vCPUs (Intel Xeon).", "HSE06 single point, 3 runs (cell with vacuum): from 55 s to 69 s (both of those: 24 atoms, 9 k-points) on 16 vCPUs, summing to 3.1 min.", "Together these used 4.5 vCPU-hours and 3 s of an H100.", "These runs were for 3 cuts of its faces together."]}}